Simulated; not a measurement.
{"formula": "Ca2Al2O5", "space_group": "Fmmm", "property": "point defect", "of": {"defect": "Li on Ca's site"}, "method": {"name": "HSE06 supercell at one k-point, with the atoms held where r²SCAN left them after a search in PBEsol, and corrected for its size", "program": "VASP 6.6.1, with our DFT code for the band gap and the permittivities, and pydefect 0.10.1 for the correction", "known_error": "Only two deep acceptors' levels were checked, which were 0.06 and 0.13 eV deeper than measured; it binds localised holes less deeply than our study in r²SCAN, by up to 2 eV in the widest gaps."}, "notes": ["Charges from +1 to −1 were calculated, in a supercell of 90 atoms whose images lie 11.0 Å apart. There, at one mean-value k-point, away from Γ, VASP relaxed ten defect structures with PBEsol, and then, with r²SCAN, the best at each charge that the defect held. A relaxation stops, often at its first step in the second functional, once it is predicted to gain under 4 meV more in the first or 8 meV in the second, and that gain is counted. One that runs out of steps may have up to 50 meV left. The size correction (after Kumagai and Oba) uses a static permittivity of 9.8 to 11.7 by axis.", "Only the nearest neighbours are listed, so longer bonds may be left out.", "The remaining notes are on the crystal's structure and ground state.", "The crystal lies 28 meV per atom above another structure of this formula, a measured one (COD 9002389) in space group Ima2.", "The gap in r²SCAN is typically 20 to 30% too narrow, by our tests."], "caution": "Some of these results are doubtful; see the notes after them.", "values": {"host_band_gap_eV": 5.16, "stable_charges": [0, -1], "further_charges_may_be_stable": true, "transition_levels": [{"charges": "0/-1", "above_valence_band_eV": null, "below_conduction_band_eV": null}]}, "structure": {"cell": {"a": 7.439, "b": 7.616, "c": 14.447}, "sites": [["Ca", "16m", 0, 0.227, 0.1437], ["Al", "8d", 0.25, 0, 0.25], ["Al", "8g", 0.3232, 0, 0], ["O", "8f", 0.25, 0.25, 0.25], ["O", "8h", 0, 0.3356, 0], ["O", "8i", 0, 0, 0.2619], ["O", "16n", 0.2185, 0, 0.1082]], "relaxed_in": "r²SCAN", "starting_structure": "a calculated one from the Alexandria database"}, "ground_state": {"method": "r²SCAN", "program": "our DFT code", "energy_above_hull_meV_per_atom": 28, "magnetic_order": "none"}, "notes_on_the_results": {"notes": ["VASP then ran HSE06 on two of the defect's structures and on the perfect cell, with the atoms held. Those are the states that were stable in r²SCAN or might become so, and the hybrid hasn't tested any other charge. The valence-band top is the perfect cell's highest level, moved by r²SCAN's step from its k-point to the true top, and the gap of 5.2 eV is HSE06's by our DFT code.", "As the Fermi level rises through the gap, the defect's charge goes from 0 to −1. (0/−1) isn't settled: at a charge of 0, the study in r²SCAN, with self-interaction taken out, traps its hole, and the hybrid binds it less than that study does, and by under 0.6 eV if at all, on a structure from that study. It isn't known whether the defect can turn positive.", "Counting from the valence-band top, the study from r²SCAN's energies, in the same gap, has (0/−1) at 1.06 eV. That study's energy at a charge of 0 isn't plain r²SCAN's, whose self-interaction tends to spread a carrier. The trapped hole's energy is taken from its orbital, as calculated in the same structure without that carrier.", "At a charge of −1, it has 4 O at 1.99 to 2.40 Å, where Ca had 7 O at 2.23 to 2.49 Å (of which 3 O are now 2.71 to 3.11 Å away), and lies 0.6 Å off the site.", "With self-interaction taken out, the study in r²SCAN traps a hole 1.06 eV from the valence-band top, at a charge of 0. Methods can differ by half an eV or more on such a carrier, even on one structure.", "These further numbers aren't settled. A state at a charge of 0 isn't counted, since a carrier is bound less than in r²SCAN with its self-interaction taken out. If it is counted, then by HSE06's own states, at 0 and −1, (0/−1) lies 0.43 eV above the valence-band top.", "No starting structure put a second hole into the first one's distortion, so a state with two may lie lower than any here, which would deepen its level or add one.", "HSE06 often makes so wide a gap too narrow, by a few tenths of an eV or, in the widest, by over 2 eV, so levels may lie further from one edge or both than is given, and one just inside the true gap may be missed."]}, "run_times": {"this_property": ["Our DFT code, r²SCAN single point (18 atoms, 45 k-points): 8 s on 4 vCPUs (AMD EPYC).", "Our DFT code, HSE06 single point (18 atoms, 32 k-points): 25 s on 16 vCPUs (AMD EPYC).", "Our DFT code, r²SCAN single point with band energies (18 atoms, 96 k-points, bands at 4 k-points): 15 s on 4 vCPUs (AMD EPYC).", "Our DFT code, r²SCAN DFPT Γ-point phonons, permittivity and Born charges with their ground state (18 atoms, 45 k-points, further k-points of its own for the field's response): 24 s on 16 vCPUs (AMD EPYC).", "pydefect, finite-size charge corrections, 20 runs: 2 to 4 s each on 4 vCPUs (AMD EPYC), summing to 48 s.", "Its runs, timed or not, include those on the perfect crystal, and the semilocal search for the defect's structures."]}}